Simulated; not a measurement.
{"formula": "Ce(AsO4)F", "space_group": "Pnma", "property": "Seebeck coefficient against doping and temperature", "of": {"carriers": "electrons"}, "method": {"name": "Boltzmann equation at a constant relaxation time, on r²SCAN's bands with spin–orbit coupling", "program": "The DFT code and BoltzTraP2 26.3.1", "known_error": "In our only tests with gaps over 1 eV in r²SCAN, on three oxides and TiCoSb, whose gaps reach 2.2 eV, it fell short of all 14 measured coefficients, typically by a third. Our checks add no k-points between the lines that a note describes, so a value can occasionally be off by several times what they show, above all where many bands cross near an edge, as in a supercell."}, "notes": ["Each mass is that of one parabolic band with as many electrons and the same conductivity or Seebeck coefficient.", "The values without an axis are for grains of all orientations side by side.", "While one sign of carrier conducts, the coefficient depends on how the relaxation time changes with energy, and not on its length. The second set of values has scattering in proportion to the density of states, which in doped crystals missed measurements by more, nearly always falling short, and sometimes had the wrong sign.", "Doping only moves the Fermi level in the static crystal's bands, which is crude at 10²¹ per cm³. Phonon drag and polarons are left out, and whether the crystal can be so doped or so heated isn't calculated.", "The remaining notes are on the crystal's structure and ground state.", "The gap in r²SCAN is typically 20 to 30% too narrow, by our tests."], "caution": "Some of these results are doubtful; see the notes after them.", "values": {"net_doping_per_cm3": [1e+18, 1e+19, 1e+20, 1e+21], "seebeck_coefficient_microvolt_per_K": {"300 K": [-886, -688, -489, -291], "600 K": [-934, -735, -537, -338], "900 K": [-690, -748, -553, -354]}, "seebeck_coefficient_with_scattering_by_density_of_states_microvolt_per_K": {"300 K": [-911, -713, -515, -319], "600 K": [-965, -766, -568, -369], "900 K": [220, -747, -575, -376]}, "seebeck_coefficient_by_axis_microvolt_per_K": {"a": {"300 K": [-900, -701, -503, -306], "600 K": [-950, -751, -553, -354], "900 K": [-784, -756, -560, -360]}, "b": {"300 K": [-888, -689, -491, -291], "600 K": [-920, -721, -523, -324], "900 K": [-505, -754, -561, -363]}, "c": {"300 K": [-857, -659, -460, -260], "600 K": [-891, -692, -494, -294], "900 K": [-511, -711, -517, -318]}}, "conductivity_over_relaxation_time_1e18_per_ohm_m_s": {"300 K": [0.00018, 0.0018, 0.018, 0.17], "600 K": [0.00013, 0.0013, 0.013, 0.13], "900 K": [0.00012, 0.0011, 0.011, 0.11]}, "conductivity_over_relaxation_time_by_axis_1e18_per_ohm_m_s": {"a": {"300 K": [0.0003, 0.003, 0.03, 0.29], "600 K": [0.00025, 0.0025, 0.025, 0.25], "900 K": [0.00024, 0.0022, 0.022, 0.22]}, "b": {"300 K": [8.8e-05, 0.00088, 0.0088, 0.086], "600 K": [5.9e-05, 0.00059, 0.0059, 0.058], "900 K": [6.1e-05, 0.00048, 0.0048, 0.048]}, "c": {"300 K": [0.00014, 0.0014, 0.014, 0.13], "600 K": [7.6e-05, 0.00076, 0.0076, 0.073], "900 K": [6.5e-05, 0.00053, 0.0052, 0.051]}}, "undoped_seebeck_coefficient_microvolt_per_K": {"900 K": 967}, "undoped_seebeck_coefficient_with_scattering_by_density_of_states_microvolt_per_K": {"900 K": 962}, "undoped_seebeck_coefficient_by_axis_microvolt_per_K": {"a": {"900 K": 910}, "b": {"900 K": 1024}, "c": {"900 K": 1000}}, "undoped_conductivity_over_relaxation_time_1e18_per_ohm_m_s": {"900 K": 0.00021}, "undoped_conductivity_over_relaxation_time_by_axis_1e18_per_ohm_m_s": {"a": {"900 K": 0.00029}, "b": {"900 K": 0.00018}, "c": {"900 K": 0.00018}}, "undoped_carriers_of_each_sign_per_cm3": {"900 K": 6.9e+16}, "fermi_level_above_the_conduction_band_bottom_eV": {"300 K": [-0.23, -0.17, -0.11, -0.05], "600 K": [-0.49, -0.37, -0.25, -0.13], "900 K": [-0.76, -0.58, -0.4, -0.22]}, "conductivity_mass_in_electron_masses": {"300 K": [160, 160, 160, 170], "600 K": [220, 220, 220, 220], "900 K": [260, 260, 260, 270]}, "seebeck_mass_in_electron_masses": {"300 K": [21, 21, 21, 20], "600 K": [15, 15, 15, 15], "900 K": [11, 11, 11, 11]}, "highest_power_factor_over_relaxation_time_1e10_W_per_m_K2_s": {"300 K": 1.4, "600 K": 1.4, "900 K": 1.3}, "doping_at_that_power_factor_per_cm3": {"300 K": 1e+21, "600 K": 1e+21, "900 K": 1e+21}, "seebeck_coefficient_at_that_power_factor_microvolt_per_K": {"300 K": -291, "600 K": -338, "900 K": -354}, "gap_of_these_bands_eV": 1.74}, "structure": {"cell": {"a": 8.727, "b": 7.115, "c": 6.642}, "sites": [["Ce", "4c", 0.0462, 0.25, 0.1487], ["As", "4c", 0.3975, 0.25, 0.8238], ["O", "4c", 0.0213, 0.25, 0.4843], ["O", "4c", 0.2154, 0.25, 0.8995], ["O", "8d", 0.0703, 0.5679, 0.1639], ["F", "4c", 0.2923, 0.25, 0.2984]], "relaxed_in": "r²SCAN", "starting_structure": "a measured one from the Crystallography Open Database"}, "ground_state": {"method": "r²SCAN", "program": "dft", "energy_above_hull_meV_per_atom": 0, "magnetic_order": "none"}, "notes_on_the_results": {"notes": ["Those differ slightly, which adds to the error of any difference between the runs, and can by itself fail a check.", "The undoped crystal's own electrons and holes change the coefficient by 10 μV/K or more up to 10¹⁸ per cm³ at 900 K, and the second set's often at heavier doping and lower temperature too. Those values hang on the gap, and on giving electrons and holes the same relaxation time. r²SCAN usually makes a gap too narrow.", "The electrons are so heavy that they may hop rather than move in bands, which the calculation assumes.", "The bands have a gap of 1.74 eV, against a gap of 1.85 eV without spin–orbit coupling. r²SCAN puts empty f bands too low and filled ones too high, so these results would be unreliable if the narrow f bands of Ce lay near a band edge, which this calculation doesn't tell.", "Within 0.3 eV of their bottom, the conduction bands have minima at Γ (one valley, shared by 2 bands), at Γ (one valley, 0.03 eV higher), at the zone-boundary point k = (0, 0.5, 0) (one valley, 0.04 eV higher), at Γ (one valley, 0.07 eV higher) and further off at other points. Here k is in the reciprocal axes of the conventional cell. Valleys with a barrier of under 15 meV between them count as one. Where two bands cross, the interpolation can make the crossing look like a valley.", "The electrons are so heavy that their band is probably the f band of Ce, so these values are unreliable.", "The sums count the calculated bands' states within 1.2 eV of the band edges, with BoltzTraP2's limit on the Fermi function's argument (fd._FD_XMAX) set to 60. For the second set, our script finds the mean squared velocity at each energy in bins of 0.005 meV, on up to eight randomly shifted k-meshes.", "BoltzTraP2 interpolated the bands from 161 k-points that symmetry leaves distinct, and misses further points near the edges by about 1 meV. The crystal's lattice planes lie up to 8.7 Å apart, so each k-point near a band edge was put on a line of 12 across the zone, at right angles to those planes. As a check, the sums were repeated with lines of half as many, and with a Fourier series that is smoother from one line to the next, each time with other random shifts. That changes the given tables of Seebeck coefficients and conductivities by 3% or less, with a coefficient's size taken as at least 86 μV/K and at most 500.", "The undoped values hang on the gap, and the coefficient above all on the assumption that electrons and holes have the same relaxation time. At 900 K they hold only for a perfect crystal, since a real one's defects can outnumber so few carriers. At 300 and 600 K so few carriers cross the gap that they aren't given.", "The highest power factor is sought among the dopings of 10¹⁷ to 10²¹ per cm³ that give the coefficient the carriers' own sign, and leave the Fermi level within 0.5 eV of the gap. At 300, 600 and 900 K it is still rising at one of those limits."]}, "run_times": {"this_property": ["r²SCAN+SOC single point with band energies, 2 runs (28 atoms, 24 k-points): 33 s (bands at 26 k-points) and 47 s (bands at 33 k-points) on 16 vCPUs.", "r²SCAN+SOC single point with band energies (28 atoms, 24 k-points, bands at 128 k-points): 33 min on 16 vCPUs (Intel Xeon).", "BoltzTraP2, band interpolation and Boltzmann transport, 3 runs (28 atoms, 49 bands): from 29 s (161 irreducible k-points) to 50 s (88 irreducible k-points) on 4 vCPUs (AMD EPYC), summing to 1.9 min.", "BoltzTraP2, band interpolation and search for valleys (28 atoms, 49 bands, 39 irreducible k-points): 2 s on 4 vCPUs (AMD EPYC).", "Together these used 9.4 vCPU-hours."]}}